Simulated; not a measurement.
{"formula": "Ca2RhPdN", "space_group": "P4/mmm", "property": "orbital make-up of the electronic states", "method": {"name": "r²SCAN, with Löwdin's projections of the states", "program": "our DFT code", "known_error": "In our tests on 61 crystals, our DFT code and VASP agreed within 0.05 eV on a centre and 1 point on a share nine times in ten, but another choice of orbitals often changes a share by 10 to 60% of itself, and typically moves a centre by 0.1 eV, or by 0.3 for an early metal's d and 0.7 for a metal's p."}, "notes": ["Our DFT code projects the states on free atoms' orbitals, made orthogonal by Löwdin's method, and our own script averages over energy, so counts and shares are approximate.", "A shell's centre is the mean energy of the middle 80% of its filled states, over all its element's atoms, and its marks are the means around their 10% and 90% points. Its count includes its share of the bonds, so a formally empty shell has one too.", "What a shell has below the lowest energy that is counted, as in the 2s bands of N, O and F, is left out, so its count can be short.", "Energies are from the Fermi level, and states are counted down to −12 eV. A shell may have gaps between its marks, so its centre is a mean and needn't be a level. Weight in a distant band can pull a mark far out, and the centre too.", "Densities of states are of both spins, and are converged to about 5%, except beside narrow peaks and in dips. Those at the Fermi level are averaged over about 0.1 eV, so beside a steep edge they take in its tail.", "The rest of the states lies in shells that aren't named, such as most elements' outer s, or in no orbital, as between the atoms. Most metals' empty p shells aren't projected on, so their neighbours' counts and shares take in part of that weight.", "The empty d shell of Ca is projected on for the shares, and not for the counts.", "The d shell of Ca is wide enough to take in part of the neighbours' states, so its weight at the Fermi level can be too high."], "structure": {"cell": {"a": 4.966, "c": 3.745}, "sites": [["Ca", "2e", 0, 0.5, 0.5], ["Rh", "1a", 0, 0, 0], ["Pd", "1c", 0.5, 0.5, 0], ["N", "1b", 0, 0, 0.5]], "relaxed_in": "r²SCAN", "starting_structure": "a calculated one from the Alexandria database"}, "values": {"filled_shells": {"Rh 4d": {"electrons_per_atom": 8.0, "centre_eV": -2.73, "lower_mark_eV": -5.7, "upper_mark_eV": -1.0}, "Pd 4d": {"electrons_per_atom": 9.7, "centre_eV": -2.15, "lower_mark_eV": -2.8, "upper_mark_eV": -1.4}, "N 2p": {"electrons_per_atom": 4.3, "centre_eV": -4.53, "lower_mark_eV": -6.7, "upper_mark_eV": -1.5}}, "states_at_the_fermi_level_per_eV_per_atom": 0.41, "mean_states_per_eV_per_atom_in_ranges_from_the_fermi_level": {"−1.5 to 0 eV": 0.51, "−0.3 to 0 eV": 0.5, "0 to 0.3 eV": 0.33, "0 to 1.5 eV": 0.38}, "shares_at_the_fermi_level_percent": {"Rh 4d": 33, "Ca 3d": 21, "N 2p": 14, "Pd 4d": 10, "the rest": 22}, "states_at_the_fermi_level_per_eV_per_atom_of_its_element": {"Ca 3d": 0.22, "Rh 4d": 0.68, "Pd 4d": 0.2, "N 2p": 0.29}}, "ground_state": {"method": "r²SCAN", "program": "our DFT code", "energy_above_hull_meV_per_atom": 54, "magnetic_order": "none"}, "notes_on_the_results": {"notes": ["Within 1.5 eV of the Fermi level the density of states, per eV and atom and averaged over about 0.1 eV, is highest (0.84) at the lower end of that range. Within 1.5 eV of the Fermi level it is lowest (0.30) at +0.30 eV."]}, "run_times": {"this_property": ["Our DFT code, r²SCAN single point with density of states, 2 runs (5 atoms, 490 k-points, 3,042-point k-mesh for the density of states): 23 s each on 4 vCPUs (AMD EPYC).", "Of these, the runs added for the analysis of the shells (methods run: r²SCAN) used 92 vCPU-seconds.", "Of these, the runs added for the analysis of the Fermi level (methods run: r²SCAN) used 92 vCPU-seconds.", "A calculation may also rest on runs that weren't added for it."]}}